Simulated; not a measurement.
{"formula": "Na3Ba7Pt2", "space_group": "Cmmm", "property": "relaxed structure and formation energy", "method": {"name": "r²SCAN", "program": "our DFT code", "known_error": "On alloys and other crystals with few anions or none in our tests, it missed measured formation enthalpies by 0.05 eV per atom and volumes by 1.5% on average. Its competing phases and elements may have used any of our builds. Put on one zero, their energies agreed within 0.13 meV per atom in nine of ten, but about one magnetic run in fifty ended in another state."}, "notes": ["A learned potential took the relaxation's first steps, and DFT finished it. No distortion of lower symmetry was looked for, except any that an order of spins or orbitals brings, so the crystal may be unstable against one.", "The values with spin–orbit coupling rest on a further run, with no atom moved. All the others leave it out. In our tests on six compounds, our DFT code and VASP differed by 0.01 eV per atom on average in the coupling's effect on the formation energy.", "The hull is built from a list of measured and predicted phases of these elements, in the same method. Most of those were relaxed by a learned potential and then loosely by DFT, which in a few left the potential's cell as it was.", "In our tests the cohesive energies of 22 transition metals missed by 0.4 eV per atom on average, and a compound carries its elements' errors in proportion.", "The states at the Fermi level are averaged over about 0.1 eV.", "A label such as Na1 counts that element's sites, in the structure's order.", "The formation energy is relative to bcc Na, bcc Ba and fcc Pt.", "Our list of phases has no other structure of this formula, so none was compared."], "values": {"formation_energy_eV_per_atom": -0.382, "energy_above_hull_meV_per_atom": 9, "cohesive_energy_eV_per_atom": 2.79, "band_gap_eV": 0.0, "states_at_fermi_level_per_eV_per_atom": 0.69, "unenhanced_sommerfeld_coefficient_mJ_per_K2_per_mol_of_atoms": 1.63, "density_g_per_cm3": 3.87, "volume_Å3_per_atom": 50.83, "magnetic_order": "none", "formation_energy_with_spin_orbit_eV_per_atom": -0.359, "band_gap_with_spin_orbit_eV": 0.0, "states_at_fermi_level_with_spin_orbit_per_eV_per_atom": 0.71, "dimensions_of_bonding": 3, "is_polar": false, "nearest_neighbours_Å": {"Ba–Pt": 3.05, "Na–Na": 4.21, "Na–Ba": 4.3}, "neighbours": {"Na1": "12 Ba (4 at 4.43, 4 at 4.44 and 4 at 4.46 Å) [cuboctahedron]", "Na2": "2 Na at 4.21 Å and 10 Ba at 4.30 to 4.50 Å [cuboctahedron]", "Ba1, Ba2 and Ba3": "2 Pt at 3.13 to 3.16 Å (179 to 180° apart), 8 Ba at 4.37 to 4.47 Å and 4 Na at 4.43 to 4.50 Å", "Ba4": "1 Pt at 3.05 Å, 6 Na (2 at 4.30 and 4 at 4.44 Å) and 6 Ba (2 at 4.37 and 4 at 4.40 Å)", "Pt": "6 Ba at 3.05 to 3.16 Å [octahedron]"}, "lowest_mixture_of_other_formulas": [{"formula": "Ba3Pt", "space_group": "R-3", "share_of_atoms": 0.667, "formation_energy_eV_per_atom": -0.579, "structure_is_from": "our own calculations"}, {"formula": "Na2Ba", "space_group": "P6_3/mmc", "share_of_atoms": 0.25, "formation_energy_eV_per_atom": -0.022, "structure_is_from": "the Materials Project"}, {"formula": "Na", "share_of_atoms": 0.083}], "energy_above_that_mixture_meV_per_atom": 9}, "structure": {"cell": {"a": 6.277, "b": 31.011, "c": 6.268}, "sites": [["Na", "2a", 0, 0, 0], ["Na", "4i", 0, 0.2047, 0], ["Ba", "2c", 0.5, 0, 0.5], ["Ba", "4i", 0, 0.3993, 0], ["Ba", "4j", 0, 0.1025, 0.5], ["Ba", "4j", 0, 0.2997, 0.5], ["Pt", "4j", 0, 0.3982, 0.5]], "relaxed_in": "r²SCAN", "before_relaxation": {"source": "a calculated one from the Alexandria database", "space_group": "Cmmm", "cell": {"a": 6.314, "b": 30.969, "c": 6.287}, "sites": [["Na", "2a", 0, 0, 0], ["Na", "4i", 0, 0.2034, 0], ["Ba", "2c", 0.5, 0, 0.5], ["Ba", "4i", 0, 0.3987, 0], ["Ba", "4j", 0, 0.104, 0.5], ["Ba", "4j", 0, 0.2979, 0.5], ["Pt", "4j", 0, 0.3974, 0.5]]}}, "notes_on_the_results": {"notes": ["The relaxed crystal is itself among the listed phases, one from Alexandria.", "No moments survive from a start with parallel spins."]}, "run_times": {"relaxation_and_ground_state": ["The learned potential PET-MAD, first guess at the structure, which DFT may not use (12 atoms): 10 s on 4 vCPUs (Intel Xeon).", "Our DFT code, r²SCAN single point, 3 runs (12 atoms): from 22 s (60 k-points, light settings) to 67 s (24 k-points, spin-polarised) on 4 vCPUs (Intel Xeon), summing to 2.5 min.", "Our DFT code, r²SCAN relaxation, 2 runs (12 atoms): 24 s (160 k-points, 3 steps) and 30 s (60 k-points, 5 steps) on 16 vCPUs (Intel Xeon).", "Our DFT code, r²SCAN single point with band energies (12 atoms, 80 k-points, bands at 99 k-points): 25 s on 16 vCPUs (Intel Xeon).", "Our DFT code, r²SCAN single point with density of states (12 atoms, 30 k-points, 240-point k-mesh for the density of states): 60 s on 4 vCPUs (Intel Xeon Platinum 8124M).", "Our DFT code, r²SCAN+SOC single point with density of states (12 atoms, 30 k-points, 240-point k-mesh for the density of states): 2.5 min on 4 vCPUs (Intel Xeon 6975P-C).", "Together these used 46 vCPU-minutes."]}}